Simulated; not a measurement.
{"formula": "SrMnGe", "space_group": "P4/nmm", "property": "core-level shift in X-ray photoemission", "of": {"line": "Ge 3d", "reference": "germanium, in space group 227"}, "method": {"name": "r²SCAN without spin–orbit coupling, with a core electron taken out of one atom in a supercell of 96 atoms, and the valence electrons relaxed (ΔSCF). Our own script subtracts the reference crystal's result", "program": "VASP 6.6.1, with our DFT code and pydefect 0.10.1 for a charged supercell's images", "known_error": "Our only tests on magnets were ten lines of Fe, Co, Ni, NiO, Co₃Sn₂S₂, CuBi₂O₄ and VN (to which r²SCAN gives moments), of which divalent Cu's lay 1.5 eV below the measured one, and the others from 0.7 below to 0.4 above, while in ionic oxides without moments most lines were about 1 eV too high."}, "notes": ["Counted from the valence band's top, as the known error's measurements of such crystals are too, a shift tells as much of that top as of the atom's charge. Counted from the Fermi level, as most spectra are, the line would lie higher by up to that top's real distance from the conduction band. The top is r²SCAN's, whose error differs between kinds of state, so a small shift between two crystals with unlike tops may be the functional's.", "The reference is counted from its valence band's top, so the shift is higher than it would be from its Fermi level, by up to its gap. The reference's hole is corrected for its periodic images, and that is subtracted with it.", "A positive shift is a higher binding energy than the reference's. The initial-state part is from the level's depth in the ground state, and the screening part is positive where the hole is screened less well than in the reference. Satellites, vibrations and surfaces are left out.", "The level's depth is from the crystal's own cell, and the screening part from two runs of the supercell with the same settings, with the hole and without. There the hole's atom is a species of its own, and the others may have softer PAW files.", "The reference was calculated at its measured structure.", "The remaining notes are on the crystal's structure and ground state.", "r²SCAN can choose the wrong magnetic order, or give one to a crystal that really has none."], "caution": "Some of these results are doubtful; see the notes after them.", "structure": {"origin_choice": 2, "cell": {"a": 4.398, "c": 7.476}, "sites": [["Sr", "2c", 0.25, 0.25, 0.3294], ["Mn", "2a", 0.75, 0.25, 0], ["Ge", "2c", 0.25, 0.25, 0.7983]], "relaxed_in": "r²SCAN", "starting_structure": "a calculated one from the Materials Project"}, "values": {"binding_energy_from_the_valence_band_top_eV": 28.24, "binding_energy_shift_eV": -1.12, "initial_state_part_eV": -1.01, "screening_part_eV": -0.11, "counted_from": "the valence band's top", "reference_counted_from": "the valence band's top"}, "ground_state": {"method": "r²SCAN", "program": "our DFT code", "energy_above_hull_meV_per_atom": 0, "magnetic_order": "antiferromagnetic"}, "notes_on_the_results": {"notes": ["The spins were started in the crystal's antiferromagnetic order. The reference, germanium, is calculated with no moments allowed, so any shift includes what the moments themselves do.", "The permittivity couldn't be calculated, so the supercell is left charged, with no correction for that. The energies may be too low by 0.1 to 0.3 eV.", "The remaining notes are on the crystal's structure and ground state.", "Calculated moments can open a gap as narrow as this crystal's in one that is really a metal, as r²SCAN's do in TaSe₂, though a real gap may also be wider."]}, "run_times": {"this_property": ["Our DFT code, PBEsol+U DFPT permittivity and Born charges with their ground state, stopped by an error (12 atoms, 128 k-points, spin-polarised): 19 s on 16 vCPUs (AMD EPYC).", "Our DFT code, r²SCAN DFPT permittivity and Born charges with their ground state (2 atoms, 9×9×9 k-mesh, further k-points of its own for the field's response): 6 s on 4 vCPUs (AMD EPYC).", "pydefect, image-charge correction: 3 s on 4 vCPUs (AMD EPYC).", "Its runs, timed or not, include those on its reference."]}}